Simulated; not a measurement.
{"formula": "Nb2Cr3Ga", "space_group": "R-3m", "property": "orbital make-up of the electronic states", "method": {"name": "r²SCAN, with Löwdin's projections of the states", "program": "our DFT code", "known_error": "In our tests on 61 crystals, our DFT code and VASP agreed within 0.05 eV on a centre and 1 point on a share nine times in ten, but another choice of orbitals often changes a share by 10 to 60% of itself, and typically moves a centre by 0.1 eV, or by 0.3 for an early metal's d and 0.7 for a metal's p."}, "notes": ["Our DFT code projects the states on free atoms' orbitals, made orthogonal by Löwdin's method, and our own script averages over energy, so counts and shares are approximate.", "A shell's centre is the mean energy of the middle 80% of its filled states, over all its element's atoms, and its marks are the means around their 10% and 90% points. Its count includes its share of the bonds, so a formally empty shell has one too.", "Energies are from the Fermi level, and states are counted down to −17 eV. A shell may have gaps between its marks, so its centre is a mean and needn't be a level. Weight in a distant band can pull a mark far out, and the centre too.", "Densities of states are of both spins, and are converged to about 5%, except beside narrow peaks and in dips. Those at the Fermi level are averaged over about 0.1 eV, so beside a steep edge they take in its tail.", "The rest of the states lies in shells that aren't named, such as most elements' outer s, or in no orbital, as between the atoms. Most metals' empty p shells aren't projected on, so their neighbours' counts and shares take in part of that weight.", "The remaining notes are on the crystal's structure and ground state.", "r²SCAN puts the magnetic metals Cr, Fe and Co too low in energy beside many of their compounds, so one that has been made can seem unstable, most of all where that element is among its competing phases."], "structure": {"cell": {"a": 4.81, "c": 12.59}, "sites": [["Nb", "6c", 0, 0, 0.3777], ["Cr", "9d", 0.5, 0, 0.5], ["Ga", "3a", 0, 0, 0]], "relaxed_in": "r²SCAN", "starting_structure": "a calculated one from the Alexandria database"}, "values": {"filled_shells": {"Nb 4d": {"electrons_per_atom": 4.2, "centre_eV": -2.0, "lower_mark_eV": -4.3, "upper_mark_eV": -0.5}, "Cr 3d": {"electrons_per_atom": 5.2, "centre_eV": -1.83, "lower_mark_eV": -3.6, "upper_mark_eV": -0.6}, "Ga 4s": {"electrons_per_atom": 1.0, "centre_eV": -7.66, "lower_mark_eV": -8.6, "upper_mark_eV": -3.8}, "Ga 4p": {"electrons_per_atom": 2.4, "centre_eV": -3.26, "lower_mark_eV": -5.0, "upper_mark_eV": -1.3}}, "states_at_the_fermi_level_per_eV_per_atom": 0.58, "mean_states_per_eV_per_atom_in_ranges_from_the_fermi_level": {"−1.5 to 0 eV": 1.12, "−0.3 to 0 eV": 0.71, "0 to 0.3 eV": 0.44, "0 to 1.5 eV": 0.98}, "shares_at_the_fermi_level_percent": {"Cr 3d": 49, "Nb 4d": 32, "Ga 4p": 4, "Ga 4s": 1, "the rest": 14}, "states_at_the_fermi_level_per_eV_per_atom_of_its_element": {"Nb 4d": 0.56, "Cr 3d": 0.56, "Ga 4s": 0.025, "Ga 4p": 0.16}}, "ground_state": {"method": "r²SCAN", "program": "our DFT code", "energy_above_hull_meV_per_atom": 149, "magnetic_order": "none"}, "notes_on_the_results": {"notes": ["Within 1.5 eV of the Fermi level the density of states, per eV and atom and averaged over about 0.1 eV, is highest (1.92) at +1.30 eV. Within 1.5 eV of the Fermi level it is lowest (0.39) at +0.25 eV."]}, "run_times": {"this_property": ["Our DFT code, r²SCAN single point with density of states (6 atoms, 9×9×9 k-mesh, 17×17×17 k-mesh for the density of states): 14 s on 16 vCPUs (AMD EPYC)."]}}